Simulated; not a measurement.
{"formula": "Ba4YMo3O12", "space_group": "Immm", "property": "orbital make-up of the electronic states", "method": {"name": "r²SCAN+U (U = 2.7 eV on Mo), with Löwdin's projections of the states", "program": "our DFT code", "known_error": "In our tests on eleven compounds of Cr to Ni, VASP's U, which acts on other orbitals than our DFT code's, gave the d states 1 to 9 points more of the valence edge, in one made the lowest empty state another band's, and moved the d states' centre up by up to 0.4 eV and the anion's p down by up to 0.6 in the five where those were compared, while another choice of orbitals often changes a share by 10 to 60% of itself."}, "notes": ["Our DFT code projects the states on free atoms' orbitals, made orthogonal by Löwdin's method, and our own script averages over energy, so counts and shares are approximate.", "A shell's centre is the mean energy of the middle 80% of its filled states, over all its element's atoms, and its marks are the means around their 10% and 90% points. Its count includes its share of the bonds, so a formally empty shell has one too.", "What a shell has below the lowest energy that is counted, as in the 2s bands of N, O and F, is left out, so its count can be short.", "Energies are from the valence-band top, and states are counted down to −12 eV, or −17 for Ba 5p. A shell may have gaps between its marks, so its centre is a mean and needn't be a level. Weight in a distant band can pull a mark far out, and the centre too.", "The U lowers the filled states of the shell that it acts on and raises the empty ones, so these figures depend on its size.", "The shares of the highest filled and the lowest empty state are means over any states that are degenerate with them. Those within 0.3 eV can differ, since a flatter band nearby can outweigh that state.", "The rest of the states lies in shells that aren't named, such as most elements' outer s, or in no orbital, as between the atoms. Most metals' empty p shells aren't projected on, so their neighbours' counts and shares take in part of that weight.", "The empty d shell of Ba is projected on for the shares, and not for the counts.", "The d shells of Ba and Y are wide enough to take in part of the neighbours' states, so their weight in the filled states can be too high.", "These states are calculated without spin–orbit coupling, which would split Ba 5p.", "The remaining notes are on the crystal's structure and ground state.", "The gap in r²SCAN+U may be too narrow, but a U on Mo or W can also open a gap in a crystal that is really a metal.", "r²SCAN+U can choose the wrong magnetic order, or give one to a crystal that really has none.", "With a U, an order of the d orbitals can distort a crystal far more than it really does."], "caution": "The crystal's structure or ground state is in some doubt; see the notes after the results.", "values": {"filled_shells": {"Ba 5p": {"electrons_per_atom": 5.9, "centre_eV": -12.26, "lower_mark_eV": -12.5, "upper_mark_eV": -11.2}, "Y 4d": {"electrons_per_atom": 1.3, "centre_eV": -4.0, "lower_mark_eV": -5.7, "upper_mark_eV": -1.8}, "Mo 4d": {"electrons_per_atom": 3.7, "centre_eV": -4.31, "lower_mark_eV": -6.1, "upper_mark_eV": -0.4}, "O 2p": {"electrons_per_atom": 5.0, "centre_eV": -3.62, "lower_mark_eV": -5.7, "upper_mark_eV": -2.1}}, "shares_within_0.3_eV_of_the_valence_band_top_percent": {"Mo 4d": 49, "O 2p": 42, "Ba 5d": 4, "Y 4d": 2, "the rest": 3}, "shares_within_0.3_eV_of_the_conduction_band_bottom_percent": {"Mo 4d": 64, "O 2p": 26, "Ba 5d": 5, "Y 4d": 2, "the rest": 3}, "shares_of_the_highest_filled_state_percent": {"Mo 4d": 48, "O 2p": 46, "Ba 5d": 2, "the rest": 4}, "shares_of_the_lowest_empty_state_percent": {"Mo 4d": 66, "O 2p": 29, "Ba 5d": 3, "the rest": 3}}, "structure": {"cell": {"a": 8.256, "b": 8.275, "c": 8.354}, "sites": [["Ba", "8k", 0.25, 0.25, 0.25], ["Y", "2a", 0, 0, 0], ["Mo", "2b", 0, 0.5, 0.5], ["Mo", "2c", 0.5, 0.5, 0], ["Mo", "2d", 0.5, 0, 0.5], ["O", "4e", 0.2639, 0, 0], ["O", "4f", 0.2376, 0.5, 0], ["O", "4g", 0, 0.2627, 0], ["O", "4h", 0, 0.2484, 0.5], ["O", "4i", 0, 0, 0.2654], ["O", "4j", 0.5, 0, 0.2561]], "relaxed_in": "r²SCAN+U (U = 2.7 eV on Mo)", "starting_structure": "a calculated one from the Alexandria database"}, "ground_state": {"method": "r²SCAN+U", "program": "our DFT code", "energy_above_hull_meV_per_atom": 17, "magnetic_order": "antiferromagnetic"}, "notes_on_the_results": {"notes": ["The highest energy at which Ba 5p holds most of the states is −11.99 eV, and the next band begins 5.00 eV above that.", "The remaining notes are on the crystal's structure and ground state.", "The crystal's relaxation began in space group Im-3m with 20 atoms in the primitive cell, and didn't keep that symmetry.", "The electrons with a U may settle in several states, and this is the lowest that a search found in this cell."]}, "run_times": {"this_property": ["Our DFT code, r²SCAN+U single point with density of states, 2 runs (40 atoms, 3×3×3 k-mesh, 7×7×7 k-mesh for the density of states, spin-polarised): 77 to 88 s each on 16 vCPUs (AMD EPYC).", "Of these, the runs added for the analysis of the shells (methods run: r²SCAN+U) used 21 vCPU-minutes.", "Of these, the runs added for the analysis of the band edges (methods run: r²SCAN+U) used 23 vCPU-minutes.", "A calculation may also rest on runs that weren't added for it."]}}